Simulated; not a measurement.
{"material": "amorphous Si₂₃Sb₂₁Ag₅Te₅₁", "family": "infrared chalcogenide glasses", "design": {"base": "Te", "second": "Si", "second_percent": 23, "third": "Sb", "third_percent": 21, "fourth": "Ag", "fourth_percent": 5}, "nominal_atomic_percent": {"Ag": 5.0, "Sb": 21.0, "Si": 23.0, "Te": 51.0}, "method": "One cell of this glass, which learned potentials quenched from the melt and DFT then relaxed. One cell's values scatter about the glass's. The melts were cooled under a load, which was chosen to bring six trial glasses near their measured densities. So fast a quench leaves more disorder than a real glass has, and the composition may really crystallise or unmix. VASP then calculated the cells in r²SCAN+rVV10 at one k-point, without spin. A learned potential proposes how the ions follow a strain or a field, and directions in which it slides are pinned. That can leave one cell's modulus a fifth too high. The moduli are Voigt's averages, an upper bound. Neighbours are counted within 0.4 Å of the sum of their covalent radii but not across four-membered rings, and their means are over the atoms. The mean bond length averages each kind of bond's median. The formation energy is from the elements' crystals and molecules, with no correction. The electrons' responses are plain r²SCAN's. The spectrum is of independent electrons on a finer mesh, with the empty bands raised by HSE06's shift. Tauc's line is fitted where α is 100,000 to 400,000 per cm. The index is at 1550 nm, from that spectrum alone. The index leaves out the defects' absorption, below the Tauc gap or under 0.25 eV in r²SCAN. A nearly gapless cell's index can be a fifth from the others'.", "check_against_measurements": {"summary": "Against measurements on chalcogenide films and glasses, this method's mean error, and its root-mean-square error in a change, were: density 3% low and 4% (32 cases, and 1 with no value); Young's modulus 14% low and 20% (32 cases); index 7% high and 11% (18 cases); dielectric constant κ 4% high and 24% (8 cases, and 2 with no value); Tauc gap 22% low and 29% (27 cases). Over amorphous materials of all sorts, they were 1% high and 2% for 50 bond lengths, and 1% high and 13% for 53 coordination numbers. Between like materials the Tauc gap did no better than predicting no change. There were too few cases to judge dielectric constant κ. No formation energy or thermal conductivity was compared.", "properties": {"density": {"bar": "met", "least_change_taken_as_resolved": "10%"}, "Young's modulus": {"bar": "missed, with an error in a change of 20%, against a bar of 13% and 44% for predicting no change", "least_change_taken_as_resolved": "22%"}, "refractive index": {"bar": "missed, with an error in a change of 11%, against a bar of 3.5% and 22% for predicting no change", "least_change_taken_as_resolved": "13%"}, "mean bond length": {"bar": "missed, with an error in a change of 2.7% among films, against a bar of 2% and 22% for predicting no change", "least_change_taken_as_resolved": "4%"}, "mean coordination number": {"bar": "missed, with an error in a change of 13% (15% among films), against a bar of 10% and 69% for predicting no change", "least_change_taken_as_resolved": "17%"}}, "failed": {"Tauc gap, between like materials": "an error in a change of 29%, against a bar of 9% and 24% for predicting no change"}}, "atoms_in_the_cell": {"Ag": 5, "Sb": 21, "Si": 23, "Te": 51}, "density_g_per_cm3": 5.187, "youngs_modulus_gpa": 22.116, "mean_coordination": 3.02, "mean_bond_length_angstrom": 2.697, "formation_energy_ev_per_atom": 0.063, "refractive_index": 4.31, "tauc_gap_ev": 0.746, "bulk_modulus_gpa": 18.256, "shear_modulus_gpa": 8.518, "hse06_gap_between_levels_at_gamma_ev": 0.294, "failures": ["It gave no response to a field. Its gap in r²SCAN is under 0.25 eV, which is too narrow for a finite field."], "structure_from_the_learned_potential": {"cubic_cell_side_angstrom": 14.647, "positions_angstrom": {"Ag": [[14.552, 8.561, 12.564], [2.168, 10.387, 7.845], [11.239, 8.821, 6.017], [5.728, 5.642, 5.423], [6.408, 13.509, 12.884]], "Sb": [[10.77, 12.221, 8.787], [9.214, 10.51, 12.431], [2.209, 6.928, 9.757], [13.188, 5.715, 0.071], [5.28, 2.852, 8.641], [8.611, 4.623, 14.333], [6.817, 11.016, 9.359], [8.773, 12.763, 10.783], [9.451, 13.001, 1.799], [13.935, 2.712, 6.497], [0.019, 11.873, 7.055], [3.512, 7.809, 5.936], [12.086, 10.266, 12.837], [3.68, 1.991, 2.177], [12.15, 13.496, 5.466], [13.259, 11.982, 3.159], [5.163, 14.289, 1.337], [5.833, 6.842, 1.811], [8.797, 5.597, 4.06], [4.633, 14.637, 8.212], [10.654, 6.215, 11.039]], "Si": [[9.433, 3.056, 9.31], [3.366, 7.01, 2.552], [11.363, 2.581, 5.86], [13.066, 2.531, 10.708], [4.028, 10.088, 11.734], [1.901, 6.536, 0.794], [7.222, 13.25, 5.024], [1.394, 13.548, 5.584], [2.065, 2.752, 9.608], [10.192, 2.928, 13.191], [12.9, 12.676, 12.759], [10.375, 4.736, 5.986], [8.771, 4.565, 7.648], [4.968, 7.512, 14.107], [5.738, 8.896, 10.648], [13.668, 1.067, 12.427], [1.646, 0.44, 2.166], [14.271, 0.434, 5.24], [12.012, 5.757, 2.433], [1.216, 14.549, 14.63], [5.098, 12.287, 5.087], [3.683, 14.065, 5.829], [10.94, 3.569, 11.037]], "Te": [[3.952, 2.552, 11.185], [10.343, 1.203, 7.82], [10.382, 3.84, 2.217], [10.407, 6.802, 13.853], [12.196, 10.039, 9.976], [4.719, 12.398, 10.935], [13.227, 0.944, 8.669], [1.62, 0.436, 8.761], [3.941, 9.806, 14.237], [9.032, 0.709, 13.71], [7.341, 0.374, 3.218], [13.682, 9.983, 5.175], [7.238, 4.703, 11.631], [11.312, 10.711, 1.517], [0.093, 13.37, 11.277], [10.789, 0.935, 4.05], [7.677, 11.644, 14.611], [13.468, 13.679, 0.347], [2.813, 4.242, 7.734], [4.985, 11.225, 2.756], [13.849, 5.481, 4.197], [1.937, 12.774, 3.164], [9.304, 10.344, 7.334], [1.238, 2.054, 13.358], [12.272, 6.255, 6.615], [0.195, 4.263, 10.489], [8.405, 6.921, 8.397], [7.41, 14.072, 7.396], [7.477, 7.749, 5.84], [3.951, 1.75, 4.949], [4.784, 10.552, 6.929], [14.157, 1.447, 2.947], [1.757, 9.725, 10.694], [13.268, 7.056, 10.609], [0.734, 4.477, 1.646], [6.215, 1.482, 14.058], [6.967, 7.642, 12.542], [6.993, 9.201, 2.895], [10.52, 7.7, 3.106], [7.562, 1.913, 10.503], [12.414, 2.702, 14.314], [9.058, 11.654, 4.307], [7.165, 3.36, 6.135], [3.233, 5.79, 13.407], [2.247, 8.934, 3.672], [1.028, 7.732, 7.318], [11.228, 14.377, 11.861], [0.111, 8.318, 0.617], [3.063, 13.095, 13.97], [3.231, 5.22, 4.327], [4.953, 7.068, 9.091]]}}, "structure_relaxed_by_dft": {"cubic_cell_side_angstrom": 14.86, "positions_angstrom": {"Ag": [[0.203, 9.277, 12.972], [2.161, 10.419, 7.507], [11.288, 8.943, 5.914], [5.827, 5.563, 5.452], [6.653, 13.554, 13.061]], "Sb": [[10.98, 12.227, 9.017], [9.465, 10.596, 12.792], [2.102, 7.227, 10.119], [13.407, 6.12, 0.118], [5.299, 2.551, 8.72], [8.752, 4.597, 14.392], [6.938, 11.095, 9.559], [8.899, 12.734, 11.016], [9.499, 13.153, 1.939], [14.149, 2.606, 6.597], [0.046, 12.062, 7.121], [3.392, 7.798, 6.132], [12.316, 10.546, 13.242], [3.908, 1.935, 2.178], [12.33, 13.774, 5.415], [13.437, 12.071, 3.245], [5.258, 14.439, 1.129], [5.864, 6.986, 1.837], [8.927, 5.588, 4.104], [4.74, 14.518, 8.195], [11.127, 6.314, 11.15]], "Si": [[9.669, 3.118, 9.397], [3.422, 7.154, 2.687], [11.565, 2.635, 5.897], [13.295, 2.571, 10.687], [4.106, 10.284, 11.944], [1.956, 6.714, 0.91], [7.189, 13.274, 5.075], [1.396, 13.678, 5.533], [2.059, 2.82, 9.584], [10.438, 2.942, 13.272], [13.086, 13.003, 13.139], [10.5, 4.766, 6.049], [8.921, 4.618, 7.766], [4.999, 7.719, 14.354], [5.775, 9.015, 10.879], [13.876, 1.223, 12.491], [1.729, 0.568, 2.179], [14.516, 0.402, 5.236], [12.142, 6.092, 2.466], [1.177, 0.08, 14.851], [5.057, 12.305, 5.142], [3.698, 14.14, 5.782], [11.193, 3.62, 11.118]], "Te": [[3.867, 2.55, 11.296], [10.487, 1.282, 7.829], [10.669, 4.055, 2.126], [10.486, 6.816, 13.894], [12.311, 10.102, 10.369], [4.868, 12.582, 11.152], [13.393, 0.802, 8.716], [1.439, 0.47, 8.912], [4.016, 10.04, 14.454], [9.354, 0.662, 13.785], [7.398, 0.169, 3.256], [13.826, 10.113, 5.304], [7.355, 4.824, 11.731], [11.484, 10.806, 1.644], [0.023, 13.637, 11.543], [11.067, 1.063, 3.983], [7.809, 11.756, 0.021], [13.65, 14.068, 0.492], [3.111, 4.159, 7.747], [4.995, 11.336, 2.789], [13.903, 5.732, 4.33], [1.885, 13.029, 3.062], [9.482, 10.413, 7.5], [1.234, 2.208, 13.462], [12.293, 6.404, 6.698], [0.109, 4.34, 10.123], [8.521, 6.968, 8.486], [7.431, 14.02, 7.517], [7.488, 7.74, 5.939], [4.214, 1.592, 4.959], [4.852, 10.615, 7.014], [14.501, 1.636, 3.047], [1.803, 10.022, 10.871], [13.762, 7.155, 11.466], [0.638, 4.717, 1.703], [6.348, 1.355, 14.068], [6.998, 7.814, 12.793], [6.993, 9.327, 2.974], [10.431, 7.863, 3.26], [7.735, 2.107, 10.643], [12.702, 2.893, 14.355], [9.099, 11.731, 4.416], [7.172, 3.333, 6.465], [3.259, 5.97, 13.709], [2.18, 8.987, 3.895], [0.925, 7.789, 7.587], [11.498, 14.655, 12.005], [0.181, 8.558, 0.733], [2.954, 13.424, 14.085], [3.302, 5.276, 4.376], [4.86, 7.198, 9.38]]}}, "run_times": ["melt and quench on the learned potential PET-MAD-S 1.6, 6 runs (100 atoms): 2,780 to 3,892 s each on 4 vCPUs (AMD EPYC, Intel Xeon).", "r²SCAN+rVV10 relaxation in VASP, 6 runs (100 atoms): 429 to 1,448 s each on 16 vCPUs (AMD EPYC, Intel Xeon).", "r²SCAN response to a field in VASP, with no result, 3 runs: 73 to 5,044 s each on 16 vCPUs (AMD EPYC, Intel Xeon).", "r²SCAN+rVV10 elastic constants in VASP, 6 runs (100 atoms): 790 to 1,219 s each on 16 vCPUs (AMD EPYC, Intel Xeon).", "HSE06 levels in VASP, 4 runs (100 atoms): 159 to 237 s each on 16 vCPUs (AMD EPYC, Intel Xeon).", "r²SCAN optical spectrum in VASP, 4 runs (100 atoms): 447 to 820 s each on 16 vCPUs (AMD EPYC, Intel Xeon).", "r²SCAN response to a field in VASP (100 atoms): 4,628 s on 16 vCPUs (AMD EPYC).", "r²SCAN+rVV10 force constants in VASP (100 atoms): 667 s on 16 vCPUs (AMD EPYC)."]}